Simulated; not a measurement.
{"formula": "Rb3LiNp2S6", "space_group": "C2/m", "property": "altermagnetism and spin splitting", "method": {"name": "r²SCAN+rVV10", "program": "dft", "known_error": "Its classing of a given order agreed with a second analysis for all 137 antiferromagnets in our tests, so it is as sure as the calculated order and structure."}, "notes": ["These values belong to the calculated collinear order, which may well not be the real one, and another order would have others.", "The values leave out spin–orbit coupling.", "The remaining notes are on the crystal's structure and ground state.", "A partly filled 5f shell has several states in r²SCAN, and a calculation can end in one that is up to 0.1 eV per atom above the lowest, with another gap and another ranking of the magnetic orders.", "The moments on neptunium are the spins alone, without the orbital moment, which opposes the spin and is usually as large or larger. The real moments on neptunium, and their order, may be quite different, or they may vanish.", "r²SCAN puts the filled 5f levels of neptunium too high and the empty ones too low, so the real gap may be much wider than r²SCAN's.", "With spin–orbit coupling a gap in r²SCAN+rVV10 is usually too narrow, so it needn't be nearer the real one than the gap without.", "r²SCAN+rVV10 can choose the wrong magnetic order, or give one to a crystal that really has none."], "values": {"is_altermagnet": false, "largest_spin_moment_within_a_sphere_μB": 2.94}, "structure": {"cell": {"a": 7.022, "b": 12.186, "c": 7.903, "beta": 106.98}, "sites": [["Rb", "2a", 0, 0, 0], ["Rb", "4g", 0, 0.3426, 0], ["Li", "2d", 0, 0.5, 0.5], ["Np", "4h", 0, 0.1672, 0.5], ["S", "4i", 0.2166, 0, 0.6881], ["S", "8j", 0.2395, 0.3248, 0.6945]], "relaxed_in": "r²SCAN+rVV10", "starting_structure": "a calculated one from the Alexandria database"}, "ground_state": {"method": "r²SCAN+rVV10", "program": "dft", "energy_above_hull_meV_per_atom": 12, "magnetic_order": "antiferromagnetic"}, "notes_on_the_results": {"notes": ["In the calculated order, spins are opposed in half of the Np–Np pairs at 4.05 Å and in none at 4.07 Å. The real crystal's pattern can be another.", "It isn't an altermagnet, since a translation takes one spin's atoms to the other's, which makes the two spins' bands the same at every k-point. None of the orders that were searched is one."]}}